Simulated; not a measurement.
{"formula": "HoNiAl2", "space_group": "Cmcm", "property": "orbital make-up of the electronic states", "method": {"name": "r²SCAN, with Löwdin's projections of the states", "program": "our DFT code", "known_error": "In our tests on 61 crystals, our DFT code and VASP agreed within 0.05 eV on a centre and 1 point on a share nine times in ten, but another choice of orbitals often changes a share by 10 to 60% of itself, and typically moves a centre by 0.1 eV, or by 0.3 for an early metal's d and 0.7 for a metal's p."}, "notes": ["Our DFT code projects the states on free atoms' orbitals, made orthogonal by Löwdin's method, and our own script averages over energy, so counts and shares are approximate.", "A shell's centre is the mean energy of the middle 80% of its filled states, over all its element's atoms, and its marks are the means around their 10% and 90% points. Its count includes its share of the bonds, so a formally empty shell has one too.", "Energies are from the Fermi level, and states are counted down to −12 eV, or −17 for Ho 5d and Al 3p. A shell may have gaps between its marks, so its centre is a mean and needn't be a level. Weight in a distant band can pull a mark far out, and the centre too.", "Densities of states are of both spins, and are converged to about 5%, except beside narrow peaks and in dips. Those at the Fermi level are averaged over about 0.1 eV, so beside a steep edge they take in its tail.", "The rest of the states lies in shells that aren't named, such as most elements' outer s, or in no orbital, as between the atoms. Most metals' empty p shells aren't projected on, so their neighbours' counts and shares take in part of that weight.", "The d shell of Ho is wide enough to take in part of the neighbours' states, so its weight in the filled states and at the Fermi level can be too high.", "The remaining notes are on the crystal's structure and ground state.", "Ho is calculated as trivalent, with its 4f electrons held in the core, so their moment and levels are left out. Its PAW file is pslibrary's, regenerated with an added f projector that was set by agreement with VASP."], "structure": {"cell": {"a": 4.022, "b": 10.138, "c": 6.823}, "sites": [["Ho", "4c", 0, 0.0605, 0.25], ["Ni", "4c", 0, 0.7844, 0.25], ["Al", "8f", 0, 0.3413, 0.0549]], "relaxed_in": "r²SCAN", "starting_structure": "a calculated one from the Materials Project"}, "values": {"filled_shells": {"Ho 5d": {"electrons_per_atom": 2.2, "centre_eV": -2.26, "lower_mark_eV": -5.8, "upper_mark_eV": -0.3}, "Ni 3d": {"electrons_per_atom": 8.9, "centre_eV": -2.19, "lower_mark_eV": -3.3, "upper_mark_eV": -1.2}, "Al 3p": {"electrons_per_atom": 2.3, "centre_eV": -2.88, "lower_mark_eV": -6.5, "upper_mark_eV": -0.5}}, "states_at_the_fermi_level_per_eV_per_atom": 0.39, "mean_states_per_eV_per_atom_in_ranges_from_the_fermi_level": {"−1.5 to 0 eV": 0.67, "−0.3 to 0 eV": 0.55, "0 to 0.3 eV": 0.3, "0 to 1.5 eV": 0.44}, "shares_at_the_fermi_level_percent": {"Ho 5d": 39, "Al 3p": 34, "Ni 3d": 16, "the rest": 11}, "states_at_the_fermi_level_per_eV_per_atom_of_its_element": {"Ho 5d": 0.6, "Ni 3d": 0.25, "Al 3p": 0.27}}, "ground_state": {"method": "r²SCAN", "program": "our DFT code", "energy_above_hull_meV_per_atom": 0, "magnetic_order_without_4f_moments": "none"}, "notes_on_the_results": {"notes": ["Within 1.5 eV of the Fermi level the density of states, per eV and atom and averaged over about 0.1 eV, is highest (0.93) at +1.30 eV. Within 1.5 eV of the Fermi level it is lowest (0.22) at +0.50 eV."]}, "run_times": {"this_property": ["Our DFT code, r²SCAN single point with density of states (8 atoms, 500 k-points, 3,240-point k-mesh for the density of states): 20 s on 16 vCPUs (AMD EPYC)."]}}